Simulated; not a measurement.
{"formula": "Pd2PtSb", "space_group": "P4/mmm", "property": "plasma frequency and Fermi velocity", "method": {"name": "r²SCAN", "program": "The DFT code and BoltzTraP2 26.3.1", "known_error": "In our tests on 28 metals, its plasma frequencies missed the measured ones by 13% in the median and were mostly too high, most of all in the magnets Fe and FeSn, at 1.7 and 2.6 times the measured."}, "notes": ["BoltzTraP2 interpolated the bands from 292 irreducible k-points. The sums over the Fermi surface are at 300 K, without spin–orbit coupling. The plasma frequency is Drude's, unscreened. All electrons are taken to have one mean free path λ, which isn't calculated. Correlations that make electrons heavier are left out."], "values": {"plasma_frequency_eV": 4.8, "rms_fermi_velocity_1e5_m_per_s": 4.27, "resistivity_times_mean_free_path_1e-16_ohm_m2": 10.6, "lowest_plasma_frequency_eV": 3.94, "highest_plasma_frequency_eV": 5.18, "resistivity_times_mean_free_path_along_best_axis_1e-16_ohm_m2": 9.2, "resistivity_times_mean_free_path_along_worst_axis_1e-16_ohm_m2": 15.1}, "structure": {"cell": {"a": 4.018, "c": 4.055}, "sites": [["Pd", "2e", 0, 0.5, 0.5], ["Pt", "1a", 0, 0, 0], ["Sb", "1c", 0.5, 0.5, 0]], "relaxed_in": "r²SCAN", "starting_structure": "a calculated one from the Alexandria database"}, "ground_state": {"method": "r²SCAN", "program": "dft", "energy_above_hull_meV_per_atom": 86, "magnetic_order": "none"}, "notes_on_the_results": {"notes": ["The plasma frequency is 5.18 eV in the ab plane and 3.94 along c, with a root mean square of 4.80. On their own k-mesh, these sums have 0.79 states per eV and atom at the Fermi level.", "The resistivity times λ is 9.20 × 10⁻¹⁶ Ω m² in the ab plane and 15.1 along c, with a harmonic mean of 10.6."]}, "run_times": {"this_property": ["r²SCAN single point with band energies, 3 runs (4 atoms, 640 k-points): from 9 s (bands at 115 k-points) to 11 s (bands at 292 k-points) on 4 vCPUs (AMD EPYC), summing to 30 s.", "BoltzTraP2, band interpolation and Boltzmann transport, 2 runs (4 atoms, 4 bands): 9 s (115 irreducible k-points) and 9 s (292 irreducible k-points) on 4 vCPUs (Intel Xeon).", "Together these used 3.2 vCPU-minutes."]}}